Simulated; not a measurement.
{"formula": "UN", "space_group": "R-3m", "property": "orbital make-up of the electronic states", "method": {"name": "r²SCAN, with Löwdin's projections of the states", "program": "our DFT code", "known_error": "In our tests on 61 crystals, our DFT code and VASP agreed within 0.05 eV on a centre and 1 point on a share nine times in ten, but another choice of orbitals often changes a share by 10 to 60% of itself, and typically moves a centre by 0.1 eV, or by 0.3 for an early metal's d and 0.7 for a metal's p."}, "notes": ["Our DFT code projects the states on free atoms' orbitals, made orthogonal by Löwdin's method, and our own script averages over energy, so counts and shares are approximate.", "A shell's centre is the mean energy of the middle 80% of its filled states, over all its element's atoms, and its marks are the means around their 10% and 90% points. Its count includes its share of the bonds, so a formally empty shell has one too.", "What a shell has below the lowest energy that is counted, as in the 2s bands of N, O and F, is left out, so its count can be short.", "Energies are from the Fermi level, and states are counted down to −12 eV. A shell may have gaps between its marks, so its centre is a mean and needn't be a level. Weight in a distant band can pull a mark far out, and the centre too.", "In reality the 5f states of U are much changed by spin–orbit coupling and by correlation, which are left out, so their figures are only a rough guide.", "Densities of states are of both spins, and are converged to about 5%, except beside narrow peaks and in dips. Those at the Fermi level are averaged over about 0.1 eV, so beside a steep edge they take in its tail.", "The rest of the states lies in shells that aren't named, such as most elements' outer s, or in no orbital, as between the atoms. Most metals' empty p shells aren't projected on, so their neighbours' counts and shares take in part of that weight.", "The d shell of U is wide enough to take in part of the neighbours' states, so its weight in the filled states and at the Fermi level can be too high.", "The remaining notes are on the crystal's structure and ground state.", "DFT can miss strong correlation in the 5f bands of uranium, so the real states at the Fermi level may be quite different.", "r²SCAN can give a metal moments that are too large, or that the real one lacks, and can choose the wrong order."], "caution": "The crystal's structure or ground state is in some doubt; see the notes after the results.", "values": {"filled_shells": {"U 6d": {"electrons_per_atom": 2.0, "centre_eV": -3.0, "lower_mark_eV": -5.3, "upper_mark_eV": -0.6}, "U 5f": {"electrons_per_atom": 2.7, "centre_eV": -0.98, "lower_mark_eV": -3.8, "upper_mark_eV": -0.2}, "N 2p": {"electrons_per_atom": 3.7, "centre_eV": -3.89, "lower_mark_eV": -5.3, "upper_mark_eV": -2.5}}, "states_at_the_fermi_level_per_eV_per_atom": 0.6, "mean_states_per_eV_per_atom_in_ranges_from_the_fermi_level": {"−1.5 to 0 eV": 0.93, "−0.3 to 0 eV": 0.77, "0 to 0.3 eV": 0.68, "0 to 1.5 eV": 1.68}, "shares_at_the_fermi_level_percent": {"U 5f": 80, "U 6d": 17, "N 2p": 2, "the rest": 1}, "states_at_the_fermi_level_per_eV_per_atom_of_its_element": {"U 6d": 0.21, "U 5f": 0.96, "N 2p": 0.024}}, "structure": {"cell": {"a": 3.412, "c": 8.805}, "sites": [["U", "3a", 0, 0, 0], ["N", "3b", 0, 0, 0.5]], "relaxed_in": "r²SCAN", "starting_structure": "a measured one from the Crystallography Open Database"}, "ground_state": {"method": "r²SCAN", "program": "our DFT code", "energy_above_hull_meV_per_atom": 0, "magnetic_order": "antiferromagnetic"}, "notes_on_the_results": {"notes": ["Within 1.5 eV of the Fermi level the density of states, per eV and atom and averaged over about 0.1 eV, is highest (3.46) at +1.15 eV. Within 1.5 eV of the Fermi level it is lowest (0.29) at −1.45 eV.", "The remaining notes are on the crystal's structure and ground state.", "The crystal's relaxation began in space group Fm-3m with 2 atoms in the primitive cell, and didn't keep that symmetry.", "A partly filled 5f shell has several states in r²SCAN, and a calculation can end in one that is up to 0.1 eV per atom above the lowest, with another gap and another ranking of the magnetic orders. In our tests, r²SCAN's volumes for metals with moments on uranium ran from 4% too small to 7% too large. An order of the 5f electrons can distort a crystal far more here than it really does: in our tests it strained a cubic one by 3.5%. In our tests against measurement, r²SCAN bound U₂N₃ too strongly, by 0.12 to 0.15 eV per atom, though it had UN's formation energy right.", "The ground state's moments on uranium are the spins alone, without the orbital moments that spin–orbit coupling brings. The real moments on uranium, and their order, may be quite different, and in many such metals they vanish.", "Against the structure on which the magnetic orders were first compared, the lowest one's relaxation strains the crystal by up to 4.0%.", "Spin–orbit coupling takes the ground state's density of states at the Fermi level from 0.60 to 0.73 per eV per atom."]}, "run_times": {"this_property": ["Our DFT code, r²SCAN single point with density of states (4 atoms, 12×12×12 k-mesh, 22×22×22 k-mesh for the density of states, spin-polarised): 25 s on 16 vCPUs (AMD EPYC)."]}}